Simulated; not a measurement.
{"formula": "BaTiO3", "space_group": "R3m", "property": "vacancy", "of": {"defect": "Ba vacancy", "charge": 0}, "method": {"name": "r²SCAN supercell, relaxed in a fixed cell", "program": "dft", "known_error": "In 25 pure metals the vacancy's energy was 0.3 eV from the measured one on average and up to 1.1 eV off, and five vacancies other than O's in compounds with a gap were 0.2 to 1.1 eV too low; no alloy or metallic compound was checked, and of magnetic compounds only two oxides, whose O vacancies were 0.3 and 0.9 eV too high."}, "notes": ["It is in a supercell of 80 atoms that repeats every 11.4 Å.", "In the compound the chemical potential of Ba is at most its element's, and wherever it is lower, the vacancy costs less by as much.", "Only the neutral defect was calculated, though in a crystal with a gap a charged one may cost less.", "The remaining notes are on the crystal's structure and ground state.", "The gap in r²SCAN is typically 20 to 30% too narrow, by our tests."], "caution": "Some of these results are doubtful; see the notes after them.", "structure": {"cell": {"a": 5.68, "c": 6.994}, "sites": [["Ba", "3a", 0, 0, 0], ["Ti", "3a", 0, 0, 0.4865], ["O", "9b", 0.1635, 0.8365, 0.3496]], "relaxed_in": "r²SCAN", "starting_structure": "a measured one from the Crystallography Open Database"}, "values": {"formation_energy_with_its_atom_put_in_its_element_eV": 9.84, "the_same_with_no_atom_moved_eV": 10.64, "element_as": "bcc Ba (space group Im-3m)", "change_of_net_moment_muB": 0.0}, "ground_state": {"method": "r²SCAN", "program": "dft", "energy_above_hull_meV_per_atom": 0, "magnetic_order": "none"}, "notes_on_the_results": {"notes": ["Relaxing moves the nearest atoms: 12 O by 0.04 Å outwards on average.", "The crystal's gap in r²SCAN is 2.87 eV, and the vacancy leaves 2.0 holes in the valence band or near it. Electrons or holes crowd the band of so small a cell, and an estimate of that, 0.09 eV, has been taken off the energy.", "Many real oxides, nitrides and halides trap a hole on one or two anions beside a cation's vacancy, and a functional without exact exchange tends to spread it. So such a vacancy's empty levels may lie much deeper in the gap, and nothing here shows that it is a shallow acceptor.", "A learned potential (PET-OMat) gave DFT its first guess, and found no other low minimum by pushing the atoms around this vacancy. Four further starting structures for DFT had a new bond between two of the vacancy's anions. Those gave no clearly lower form. Also relaxed: the same site from a starting structure with bonded anions, 0.25 eV higher (its largest move is O's 0.68 Å and its shortest new contact is O–O at 1.49 Å); the same site from a starting structure with bonded anions, 0.34 eV higher (its largest move is O's 1.36 Å and its shortest new contact is O–O at 1.47 Å); the same site from a starting structure with bonded anions, 0.57 eV higher (its largest move is O's 0.67 Å and its shortest new contact is O–O at 1.50 Å)."]}, "run_times": {"this_property": ["The learned potential PET-OMat, relaxations of a supercell with a vacancy (79 atoms, 1 defect position): 47 s on 16 vCPUs (Intel Xeon).", "r²SCAN relaxation in a fixed cell, 6 runs (9 k-points): from 26 s (79 atoms, 5 steps) to 1.9 min (79 atoms, 10 steps) on 16 vCPUs, summing to 6.2 min.", "r²SCAN single point, 12 runs (79 atoms): from 29 s (16 k-points) to 91 s (9 k-points, spin-polarised) on 16 vCPUs (AMD EPYC), summing to 10 min.", "r²SCAN single point, 3 runs: from 4 s (5 atoms, 144 k-points) to 70 s (79 atoms, 9 k-points) on 4 vCPUs (AMD EPYC), summing to 79 s.", "Together these used 4.7 vCPU-hours.", "Its runs, timed or not, include those on the perfect crystal, but not any shared ones behind its element's energy."]}}